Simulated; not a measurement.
{"series": "Ions by the loss of X from S(OH)X, in the gas", "what_changes": "the ligand X", "about": "These values are gathered from the members' own records, and the series may have further members that aren't given here. A pair of members is compared in the methods that have both. The methods disagree on it if two put it in opposite orders, each by more than any stated margin, and it's otherwise too close to tell if one is within that margin. Signs are counted likewise. A percentage is null where the mean size is within the margin. Agreement between methods doesn't show that they're right.", "quantities": [{"quantity": "the threshold at 0 K of dissociative attachment, with the electron on what is lost, in eV", "methods_and_checks": ["A threshold is the least energy that an electron has to bring for the parts at rest, with no barrier or resonance calculated, and a negative one means that the step gives out energy. Single points in PySCF, in a triple-zeta basis with diffuse functions (quadruple zeta for CCSD(T)), on ωB97X-D3(BJ) structures, with a shared spin–orbit shift and, unless the value is vertical, zero-point energy. A member may never have been made. Each ion has the lowest form that any start reached. Other isomers weren't searched for, and may lie lower. Thresholds of attachment aren't checked against measurements."], "members": [{"member": "e⁻ + S(OH)2 → S(OH) + OH⁻ (X = OH, hydroxo)", "ωB97M-V": 1.47, "PBE0-D3(BJ)": 1.49, "r²SCAN-D4": 1.42, "B2GP-PLYP-D3(BJ)": 1.3, "CCSD(T)": 1.34}, {"member": "e⁻ + S(OH)(OEt) → S(OH) + OEt⁻ (X = OEt, ethoxo)", "ωB97M-V": 1.18, "PBE0-D3(BJ)": 1.12, "r²SCAN-D4": 1.03, "B2GP-PLYP-D3(BJ)": 1.08, "CCSD(T)": 1.12}, {"member": "e⁻ + S(OH)(OiPr) → S(OH) + OiPr⁻ (X = OiPr, isopropoxo)", "ωB97M-V": 1.1, "PBE0-D3(BJ)": 1.05, "r²SCAN-D4": 0.96, "B2GP-PLYP-D3(BJ)": 1.0, "CCSD(T)": 1.03}, {"member": "e⁻ + S(OH)(OtBu) → S(OH) + OtBu⁻ (X = OtBu, tert-butoxo)", "ωB97M-V": 1.05, "PBE0-D3(BJ)": 1.03, "r²SCAN-D4": 0.93, "B2GP-PLYP-D3(BJ)": 0.96, "CCSD(T)": 0.98}], "agreement": {"margin": 0.05, "all methods": {"on_each_member's_sign": {"agree": 4, "disagree": 0}, "on_each_pair's_order": {"agree": 5, "disagree": 0, "too_close_to_tell": 1}}, "PBE0-D3(BJ) against ωB97M-V": {"on_each_member's_sign": {"agree": 4, "disagree": 0}, "on_each_pair's_order": {"agree": 5, "disagree": 0, "too_close_to_tell": 1}, "mean_difference": -0.0275, "mean_absolute_difference_as_percent_of_the_mean_size": 3.1, "mean_absolute_difference_in_changes_between_members_as_percent_of_their_mean_size": 20.1}, "r²SCAN-D4 against ωB97M-V": {"on_each_member's_sign": {"agree": 4, "disagree": 0}, "on_each_pair's_order": {"agree": 5, "disagree": 0, "too_close_to_tell": 1}, "mean_difference": -0.115, "mean_absolute_difference_as_percent_of_the_mean_size": 9.6, "mean_absolute_difference_in_changes_between_members_as_percent_of_their_mean_size": 23.9}, "B2GP-PLYP-D3(BJ) against ωB97M-V": {"on_each_member's_sign": {"agree": 4, "disagree": 0}, "on_each_pair's_order": {"agree": 5, "disagree": 0, "too_close_to_tell": 1}, "mean_difference": -0.115, "mean_absolute_difference_as_percent_of_the_mean_size": 9.6, "mean_absolute_difference_in_changes_between_members_as_percent_of_their_mean_size": 17.9}, "CCSD(T) against ωB97M-V": {"on_each_member's_sign": {"agree": 4, "disagree": 0}, "on_each_pair's_order": {"agree": 5, "disagree": 0, "too_close_to_tell": 1}, "mean_difference": -0.0825, "mean_absolute_difference_as_percent_of_the_mean_size": 6.9, "mean_absolute_difference_in_changes_between_members_as_percent_of_their_mean_size": 15.7}}}, {"quantity": "the threshold at 0 K of dissociative ionisation, in eV", "methods_and_checks": ["A threshold is the least energy that an electron has to bring for the parts at rest, with no barrier or resonance calculated, and a negative one means that the step gives out energy. Single points in PySCF, in a triple-zeta basis with diffuse functions (quadruple zeta for CCSD(T)), on ωB97X-D3(BJ) structures, with a shared spin–orbit shift and, unless the value is vertical, zero-point energy. A member may never have been made. Each ion has the lowest form that any start reached. Other isomers weren't searched for, and may lie lower. The check that follows covers only the members that are marked as within it. On 16 measured thresholds of dissociative ionisation (of halomethanes, three hydrides and three carbonyls), ωB97M-V is off by a mean of 0.25 eV (2.1%), which passes the limit of 3% that was set beforehand, as do its trends."], "members": [{"member": "e⁻ + S(OH)2 → S(OH)⁺ + OH + 2 e⁻ (X = OH, hydroxo)", "ωB97M-V": 12.6, "PBE0-D3(BJ)": 12.44, "r²SCAN-D4": 12.35, "B2GP-PLYP-D3(BJ)": 12.39, "CCSD(T)": 12.56}, {"member": "e⁻ + S(OH)(OEt) → S(OH)⁺ + OEt + 2 e⁻ (X = OEt, ethoxo)", "note": "OEt keeps 1 imaginary mode, of up to 64i cm⁻¹, which pushing the atoms that way didn't remove.", "ωB97M-V": 12.15, "PBE0-D3(BJ)": 11.95, "r²SCAN-D4": 11.84, "B2GP-PLYP-D3(BJ)": 12.04, "CCSD(T)": 12.22}, {"member": "e⁻ + S(OH)(OiPr) → S(OH)⁺ + OiPr + 2 e⁻ (X = OiPr, isopropoxo)", "ωB97M-V": 12.25, "PBE0-D3(BJ)": 12.05, "r²SCAN-D4": 11.94, "B2GP-PLYP-D3(BJ)": 12.12, "CCSD(T)": 12.31}, {"member": "e⁻ + S(OH)(OtBu) → S(OH)⁺ + OtBu + 2 e⁻ (X = OtBu, tert-butoxo)", "ωB97M-V": 12.26, "PBE0-D3(BJ)": 12.06, "r²SCAN-D4": 11.95, "B2GP-PLYP-D3(BJ)": 12.14, "CCSD(T)": 12.31}], "agreement": {"margin": 0.05, "all methods": {"on_each_member's_sign": {"agree": 4, "disagree": 0}, "on_each_pair's_order": {"agree": 5, "disagree": 0, "too_close_to_tell": 1}}, "PBE0-D3(BJ) against ωB97M-V": {"on_each_member's_sign": {"agree": 4, "disagree": 0}, "on_each_pair's_order": {"agree": 5, "disagree": 0, "too_close_to_tell": 1}, "mean_difference": -0.19, "mean_absolute_difference_as_percent_of_the_mean_size": 1.5, "mean_absolute_difference_in_changes_between_members_as_percent_of_their_mean_size": 8.8}, "r²SCAN-D4 against ωB97M-V": {"on_each_member's_sign": {"agree": 4, "disagree": 0}, "on_each_pair's_order": {"agree": 5, "disagree": 0, "too_close_to_tell": 1}, "mean_difference": -0.295, "mean_absolute_difference_as_percent_of_the_mean_size": 2.4, "mean_absolute_difference_in_changes_between_members_as_percent_of_their_mean_size": 13.2}, "B2GP-PLYP-D3(BJ) against ωB97M-V": {"on_each_member's_sign": {"agree": 4, "disagree": 0}, "on_each_pair's_order": {"agree": 5, "disagree": 0, "too_close_to_tell": 1}, "mean_difference": -0.143, "mean_absolute_difference_as_percent_of_the_mean_size": 1.2, "mean_absolute_difference_in_changes_between_members_as_percent_of_their_mean_size": 22.8}, "CCSD(T) against ωB97M-V": {"on_each_member's_sign": {"agree": 4, "disagree": 0}, "on_each_pair's_order": {"agree": 5, "disagree": 0, "too_close_to_tell": 1}, "mean_difference": 0.035, "mean_absolute_difference_as_percent_of_the_mean_size": 0.4, "mean_absolute_difference_in_changes_between_members_as_percent_of_their_mean_size": 25.0}}}, {"quantity": "the threshold at 0 K of dissociative attachment, with the electron on what remains, in eV", "methods_and_checks": ["A threshold is the least energy that an electron has to bring for the parts at rest, with no barrier or resonance calculated, and a negative one means that the step gives out energy. Single points in PySCF, in a triple-zeta basis with diffuse functions (quadruple zeta for CCSD(T)), on ωB97X-D3(BJ) structures, with a shared spin–orbit shift and, unless the value is vertical, zero-point energy. A member may never have been made. Each ion has the lowest form that any start reached. Other isomers weren't searched for, and may lie lower. Thresholds of attachment aren't checked against measurements."], "members": [{"member": "e⁻ + S(OH)2 → S(OH)⁻ + OH (X = OH, hydroxo)", "ωB97M-V": 1.59, "PBE0-D3(BJ)": 1.6, "r²SCAN-D4": 1.56, "B2GP-PLYP-D3(BJ)": 1.52, "CCSD(T)": 1.52}, {"member": "e⁻ + S(OH)(OEt) → S(OH)⁻ + OEt (X = OEt, ethoxo)", "note": "OEt keeps 1 imaginary mode, of up to 64i cm⁻¹, which pushing the atoms that way didn't remove.", "ωB97M-V": 1.15, "PBE0-D3(BJ)": 1.11, "r²SCAN-D4": 1.06, "B2GP-PLYP-D3(BJ)": 1.17, "CCSD(T)": 1.17}, {"member": "e⁻ + S(OH)(OiPr) → S(OH)⁻ + OiPr (X = OiPr, isopropoxo)", "ωB97M-V": 1.24, "PBE0-D3(BJ)": 1.22, "r²SCAN-D4": 1.16, "B2GP-PLYP-D3(BJ)": 1.26, "CCSD(T)": 1.26}, {"member": "e⁻ + S(OH)(OtBu) → S(OH)⁻ + OtBu (X = OtBu, tert-butoxo)", "ωB97M-V": 1.25, "PBE0-D3(BJ)": 1.22, "r²SCAN-D4": 1.17, "B2GP-PLYP-D3(BJ)": 1.27, "CCSD(T)": 1.26}], "agreement": {"margin": 0.05, "all methods": {"on_each_member's_sign": {"agree": 4, "disagree": 0}, "on_each_pair's_order": {"agree": 5, "disagree": 0, "too_close_to_tell": 1}}, "PBE0-D3(BJ) against ωB97M-V": {"on_each_member's_sign": {"agree": 4, "disagree": 0}, "on_each_pair's_order": {"agree": 5, "disagree": 0, "too_close_to_tell": 1}, "mean_difference": -0.02, "mean_absolute_difference_as_percent_of_the_mean_size": 1.9, "mean_absolute_difference_in_changes_between_members_as_percent_of_their_mean_size": 12.0}, "r²SCAN-D4 against ωB97M-V": {"on_each_member's_sign": {"agree": 4, "disagree": 0}, "on_each_pair's_order": {"agree": 5, "disagree": 0, "too_close_to_tell": 1}, "mean_difference": -0.07, "mean_absolute_difference_as_percent_of_the_mean_size": 5.4, "mean_absolute_difference_in_changes_between_members_as_percent_of_their_mean_size": 13.5}, "B2GP-PLYP-D3(BJ) against ωB97M-V": {"on_each_member's_sign": {"agree": 4, "disagree": 0}, "on_each_pair's_order": {"agree": 5, "disagree": 0, "too_close_to_tell": 1}, "mean_difference": -0.0025, "mean_absolute_difference_as_percent_of_the_mean_size": 2.5, "mean_absolute_difference_in_changes_between_members_as_percent_of_their_mean_size": 20.3}, "CCSD(T) against ωB97M-V": {"on_each_member's_sign": {"agree": 4, "disagree": 0}, "on_each_pair's_order": {"agree": 5, "disagree": 0, "too_close_to_tell": 1}, "mean_difference": -0.005, "mean_absolute_difference_as_percent_of_the_mean_size": 2.3, "mean_absolute_difference_in_changes_between_members_as_percent_of_their_mean_size": 21.1}}}]}